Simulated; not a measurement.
{"formula": "BaInSn4", "space_group": "Immm", "property": "optical response and colour of a metal", "method": {"name": "r²SCAN", "program": "dft", "known_error": "In our tests on 21 metals, its reflectance near 633 nm missed the measured one by 4 percentage points in the median, but by 19 to 28 in copper, TiN and AuAl₂, and in an earlier test by 38 in VN."}, "notes": ["The spectrum is that of independent particles, without local fields or spin–orbit coupling. The free electrons' damping isn't calculated, but taken as 0.1 eV. The transitions between bands are smeared by 0.1 eV, and their lifetimes, which would smooth peaks and dips, are left out.", "A reflectance is a flat surface's at normal incidence, and the colour is that of its mirror reflection in daylight. They and ε are means over polarisations. The film is free-standing and has that mean ε, and the sunlight is AM1.5G. The sphere is far smaller than the wavelength, and a value for a range is a mean over photon energy.", "The lowest plasmon is taken as the first energy at which ε₁ rises through zero with an ε₂ under 2, or under 5 if that zero is sharp. The strongest peak of energy loss can lie far higher. Over 8 eV ε₁ often grazes zero, so the plasmon can be many eV wide, and another zero could have counted. Its energy hasn't been tested against measurement.", "The remaining notes are on the crystal's structure and ground state.", "r²SCAN puts grey tin, the reference for Sn, about 0.1 eV per atom too far below white tin, the metal (against the real difference in Mehl et al., arXiv:2010.07168). So a metal's formation energy can be about 0.1 eV too high for each Sn atom, as our fit to measured intermetallics also finds, with a wide scatter. That changes its energy above the hull only where elemental Sn is a competing phase."], "structure": {"cell": {"a": 4.552, "b": 7.422, "c": 11.025}, "sites": [["Ba", "2a", 0, 0, 0], ["In", "2d", 0.5, 0, 0.5], ["Sn", "8l", 0, 0.1983, 0.3298]], "relaxed_in": "r²SCAN", "starting_structure": "a calculated one from the Alexandria database"}, "values": {"unscreened_plasma_energy_of_free_electrons_eV": 4.39, "least_unscreened_plasma_energy_over_polarisations_eV": 2.86, "polarisation_of_plasmon_and_onset": "along c", "lowest_plasmon_eV": 11.69, "interband_onset_eV": null, "reflectance_percent": {"450 nm": 68, "550 nm": 68, "633 nm": 69, "650 nm": 69}, "permittivity_at_633_nm": {"ε1": -12, "ε2": 25}, "interband_ε2": {"0.5 eV": 90, "0.75 eV": 75, "1 eV": 47, "1.25 eV": 35, "1.5 eV": 30, "2 eV": 23, "3 eV": 11, "5 eV": 5.0}, "plasmonic_quality_−ε1/ε2_at_633_nm": 0.5, "colour_CIELAB": {"L*": 86, "a*": 1, "b*": 0, "C*": 1}, "sunlight_absorbed_by_an_opaque_piece_percent": 31, "daylight_through_a_10_nm_film_percent": 19, "width_of_hyperbolic_range_eV": 0.0, "absorption_of_a_small_sphere_in_water_um2_per_um3": {"400 to 700 nm": 12, "700 to 1350 nm": 3.4}, "mean_interband_ε2_from_800_to_2500_nm": 53}, "ground_state": {"method": "r²SCAN", "program": "dft", "energy_above_hull_meV_per_atom": 45, "magnetic_order": "none"}, "notes_on_the_results": {"notes": ["The free electrons' plasma energy is 4.39 eV (4.8 along a, 2.9 along b and 5.2 along c). The plasmon is given for light polarised along c, where the crystal conducts best. With the transitions between bands, the lowest plasmon lies at 11.69 eV, where that polarisation's ε₁ rises through zero and ε₂, with the free electrons' part, is 0.29.", "For light polarised along c, the ε₂ of the transitions between bands is already over 1 at 0.3 eV, the lowest energy that is looked at, so no onset is given. A clear window, in which it stays under 1 just above the plasmon, is looked for only where the plasmon lies under 5 eV.", "At 633 nm, by axis, ε is −20 + 24i along a, 1.8 + 30i along b and −19 + 20i along c. Depending on the polarisation, it reflects 74% along a, 59% along b and 75% along c, a contrast of 16 points.", "The absorption of a small sphere of it in water has no strong, clear peak between 0.5 and 5 eV, but rises to 108 μm² per μm³ by 5 eV. The sphere's plasmon needs ε₁ near −3.5 and a small ε₂.", "From 0.49 eV to 2.00 eV, ε₁ is negative for one polarisation and positive for another. But to count as hyperbolic it has to be larger in size than ε₂ in both, and no such range is 0.05 eV wide. Within that stretch it comes nearest at 1.48 eV, where ε is −19 + 33i along a, 11 + 26i along b and −19 + 33i along c."]}, "run_times": {"this_property": ["r²SCAN single point with independent-particle optics (6 atoms, 320 k-points, 80-point k-mesh for the optics, 97 bands, k·p interpolation between the k-points): 54 s on 4 vCPUs (AMD EPYC)."]}}